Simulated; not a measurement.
{"formula": "V8N", "space_group": "P4_2/mnm", "property": "dilute substitutional solute", "of": {"solute": "O", "on_the_site_of": "N"}, "method": {"name": "r²SCAN supercell, relaxed in a fixed cell and corrected for its strain", "program": "dft", "known_error": "In pure non-magnetic metals, plain r²SCAN missed 22 measured heats of solution by 0.13 eV on average and up to 0.5, 32 changes of volume by 0.6 Å³ and up to 3.8, with transition metals' the worst, and 18 bindings with a vacancy by 0.07 eV and up to 0.2, and all three heats at saturation were 0.3 to 0.7 eV too high; no compound was checked."}, "notes": ["One atom of O took the place of one of N in a supercell of 72 atoms that repeats every 10.5 Å, and the atoms were relaxed in the fixed cell."], "structure": {"cell": {"a": 8.678, "c": 2.959}, "sites": [["V", "4f", 0.1569, 0.1569, 0], ["V", "4f", 0.3877, 0.3877, 0], ["V", "8i", 0.1149, 0.6268, 0], ["N", "2a", 0, 0, 0]], "relaxed_in": "r²SCAN", "starting_structure": "a calculated one from the Materials Project"}, "values": {"replaces": "N", "heat_of_solution_from_its_element_eV": -4.89, "chemical_potential_of_the_replaced_atom_for_that_heat_from_its_element_eV": -3.48, "heat_of_solution_at_saturation_eV": 0.02, "change_of_volume_Å3_per_solute_atom": -0.2}, "ground_state": {"method": "r²SCAN", "program": "dft", "energy_above_hull_meV_per_atom": 0, "magnetic_order": "none"}, "notes_on_the_results": {"notes": ["Its heat of solution on N is −4.89 eV, counted from O₂ molecules, so dissolving it gives off heat. That is for the growth of the host that favours the solute most, with a chemical potential, counted from the element at 0 K, of −3.48 eV for N, in equilibrium with elemental V. At saturation the heat on N is 0.02 eV, with chemical potentials, counted from the elements at 0 K, of −4.65 eV for O and −3.21 eV for N, in equilibrium with solid V₈O from the Materials Project. With little or no cost even then, it may dissolve far beyond the dilute limit, or form a compound that isn't listed. The other elements' sites weren't calculated, and may be cheaper.", "Relaxing moves the nearest atoms: 6 V by 0.03 Å outwards on average. The O stays on the site, and as nearest neighbours has 6 V at 1.93 to 2.06 Å. By the cell's stress and the host's bulk modulus, each atom of O would hardly change the crystal's volume, by −0.2 Å³. This state has no moments, and no run started with one on the solute.", "No site between the atoms was calculated. The cell was relaxed again after the O had been pushed 0.3 Å off its place, so that no symmetry could hold it. That gained no more than 0.02 eV. A lower form may still have been missed. Zero-point motion and the entropy of vibrations are left out."]}, "run_times": {"this_property": ["Choice of a supercell: 2 s on 16 vCPUs (Intel Xeon).", "r²SCAN single point, 5 runs: from 13 s (18 atoms, 768 k-points) to 99 s (72 atoms, 192 k-points) on 16 vCPUs (AMD EPYC), summing to 3.3 min.", "r²SCAN relaxation in a fixed cell, 3 runs (72 atoms, 3×3×3 k-mesh): from 37 s (5 steps) to 2.9 min (6 steps) on 16 vCPUs (AMD EPYC), summing to 4.1 min.", "Together these used 2.0 vCPU-hours.", "Its runs, timed or not, include those on the perfect crystal, but not any shared ones behind its elements' energies and its competing phases."]}}